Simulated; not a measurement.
{"formula": "MoCoB", "space_group": "Pnma", "property": "phonon spectrum", "method": {"name": "harmonic phonons by finite displacements in r²SCAN", "program": "The DFT code for the forces and phonopy 4.13 for the interpolation, with our own scripts for the force constants and sums", "known_error": "In our tests on crystals that r²SCAN makes metals without moments, the entropy at 298 K was typically 2% from the measured one and at worst 13% too low (13 crystals), the highest optical frequency at Γ, without any longitudinal shift, typically 4% and at worst 14% (14), and the zone's boundary wasn't tested."}, "notes": ["The force constants are from frozen waves at 9 distinct wavevectors, on a superlattice that is at least 12 Å across.", "The electrons are smeared by 0.15 eV, which weakens any anomaly that comes from the Fermi surface.", "The sums over the modes are given whether or not the crystal survives to each temperature, and leave out anharmonicity, thermal expansion and the electrons' part.", "The k-points can move a metal's low modes far: in our tests a denser mesh raised one by half in one metal, and made a large imaginary one real in another.", "An instability that the Fermi surface causes between the calculated wavevectors could be missed, as could a weak one to a uniform strain.", "The Debye temperature is that of a Debye spectrum with the same mean frequency, and can lie far from the usual one, which rests on the sound waves.", "The dispersion's lines are in the reciprocal axes of the conventional cell, and run from Γ up to the wave that doubles the primitive cell. A point with * is interpolated, which is least sure for the lowest branches, and can make a real mode imaginary.", "Wavevectors q are in the reciprocal axes of the conventional cell.", "The remaining notes are on the crystal's structure and ground state.", "r²SCAN puts the magnetic metals Cr, Fe and Co too low in energy beside many of their compounds, so one that has been made can seem unstable, most of all where that element is among its competing phases."], "structure": {"cell": {"a": 5.708, "b": 3.223, "c": 6.565}, "sites": [["Mo", "4c", 0.027, 0.25, 0.174], ["Co", "4c", 0.143, 0.25, 0.5577], ["B", "4c", 0.2732, 0.25, 0.8755]], "relaxed_in": "r²SCAN", "starting_structure": "a measured one from the Crystallography Open Database"}, "values": {"has_imaginary_modes": false, "highest_frequency_cm-1": 630, "optical_frequencies_at_gamma_cm-1": [168, 185, 189, 191, 194, 198, 206, 218, 220, 231, 256, 256, 268, 273, 276, 284, 286, 286, 291, 318, 331, 487, 488, 495, 499, 507, 518, 546, 556, 583, 594, 595, 597], "frequencies_at_zone_boundary_cm-1": {"q = (0, 0, 1/2)": [113, 113, 119, 119, 183, 183, 184, 184, 212, 212, 216, 216, 222, 222, 262, 262, 276, 276, 281, 281, 295, 295, 327, 327, 481, 481, 494, 494, 517, 517, 550, 550, 589, 589, 596, 596], "q = (1/2, 0, 0)": [124, 124, 127, 127, 186, 186, 196, 196, 204, 204, 215, 215, 229, 229, 260, 260, 266, 266, 268, 268, 298, 298, 325, 325, 483, 483, 494, 494, 531, 531, 546, 546, 589, 589, 597, 597], "q = (1/2, 0, 1/2)": [158, 158, 159, 159, 160, 160, 164, 164, 219, 219, 224, 224, 234, 234, 256, 256, 263, 263, 268, 268, 293, 293, 324, 324, 489, 489, 490, 490, 535, 535, 539, 539, 592, 592, 593, 593], "q = (0, 1/2, 0)": [174, 174, 187, 187, 190, 190, 199, 199, 216, 216, 217, 217, 238, 238, 244, 244, 266, 266, 270, 270, 302, 302, 312, 312, 502, 502, 504, 504, 522, 522, 523, 523, 615, 615, 627, 627], "q = (0, 1/2, 1/2)": [176, 176, 177, 177, 190, 190, 202, 202, 216, 216, 224, 224, 225, 225, 254, 254, 264, 264, 273, 273, 300, 300, 316, 316, 502, 502, 505, 505, 521, 521, 524, 524, 614, 614, 630, 630], "q = (1/2, 1/2, 0)": [177, 177, 177, 177, 202, 202, 202, 202, 207, 207, 207, 207, 233, 233, 233, 233, 271, 271, 271, 271, 313, 313, 313, 313, 508, 508, 508, 508, 522, 522, 522, 522, 621, 621, 621, 621], "q = (1/2, 1/2, 1/2)": [181, 181, 181, 181, 196, 196, 196, 196, 204, 204, 204, 204, 243, 243, 243, 243, 273, 273, 273, 273, 313, 313, 313, 313, 508, 508, 508, 508, 522, 522, 522, 522, 623, 623, 623, 623]}, "dispersion_cm-1": {"(ζ, 0, 0)": {"ζ = 0": [0, 0, 0, 168, 185, 189, 191, 194, 198, 206, 218, 220, 231, 256, 256, 268, 273, 276, 284, 286, 286, 291, 318, 331, 487, 488, 495, 499, 507, 518, 546, 556, 583, 594, 595, 597], "ζ = 1/4*": [66, 70, 111, 158, 166, 186, 192, 198, 203, 207, 217, 222, 229, 252, 256, 261, 264, 274, 277, 280, 290, 298, 321, 328, 485, 486, 494, 496, 515, 528, 542, 556, 585, 592, 596, 597], "ζ = 1/2": [124, 124, 127, 127, 186, 186, 196, 196, 204, 204, 215, 215, 229, 229, 260, 260, 266, 266, 268, 268, 298, 298, 325, 325, 483, 483, 494, 494, 531, 531, 546, 546, 589, 589, 597, 597]}, "(0, ζ, 0)": {"ζ = 0": [0, 0, 0, 168, 185, 189, 191, 194, 198, 206, 218, 220, 231, 256, 256, 268, 273, 276, 284, 286, 286, 291, 318, 331, 487, 488, 495, 499, 507, 518, 546, 556, 583, 594, 595, 597], "ζ = 1/4*": [122, 122, 172, 180, 184, 186, 197, 197, 204, 207, 213, 226, 245, 247, 251, 252, 254, 275, 277, 278, 291, 305, 309, 323, 492, 492, 500, 501, 507, 520, 534, 537, 601, 609, 611, 612], "ζ = 1/2": [174, 174, 187, 187, 190, 190, 199, 199, 216, 216, 217, 217, 238, 238, 244, 244, 266, 266, 270, 270, 302, 302, 312, 312, 502, 502, 504, 504, 522, 522, 523, 523, 615, 615, 627, 627]}, "(0, 0, ζ)": {"ζ = 0": [0, 0, 0, 168, 185, 189, 191, 194, 198, 206, 218, 220, 231, 256, 256, 268, 273, 276, 284, 286, 286, 291, 318, 331, 487, 488, 495, 499, 507, 518, 546, 556, 583, 594, 595, 597], "ζ = 1/4*": [58, 61, 99, 160, 166, 174, 191, 195, 208, 219, 220, 220, 225, 239, 253, 270, 274, 278, 281, 281, 290, 295, 321, 330, 480, 491, 491, 501, 508, 519, 547, 555, 585, 593, 595, 597], "ζ = 1/2": [113, 113, 119, 119, 183, 183, 184, 184, 212, 212, 216, 216, 222, 222, 262, 262, 276, 276, 281, 281, 295, 295, 327, 327, 481, 481, 494, 494, 517, 517, 550, 550, 589, 589, 596, 596]}}, "density_of_states": {"bin_width_cm-1": 40, "percent_of_modes": [0, 0, 1, 4, 14, 17, 16, 11, 3, 0, 0, 0, 13, 9, 3, 8]}, "mean_frequency_cm-1": 335, "mean_frequency_by_element_cm-1": {"Mo": 215, "Co": 262, "B": 527}, "debye_temperature_of_the_mean_frequency_K": 642, "widest_gap_cm-1": 148, "branch_groups": [{"branches": 24, "range_cm-1": [0, 331], "kinetic_energy_percent": {"Mo": 49, "Co": 48}}, {"branches": 8, "range_cm-1": [479, 556], "kinetic_energy_percent": {"B": 94}}, {"branches": 4, "range_cm-1": [583, 630], "kinetic_energy_percent": {"B": 96}}], "zero_point_energy_meV_per_atom": 62.2, "vibrational_free_energy_meV_per_atom": {"50 K": 62, "100 K": 61, "200 K": 54, "298 K": 38, "600 K": -46, "1000 K": -215}, "vibrational_entropy_J_per_K_mol_atoms": {"50 K": 0.4, "100 K": 3.4, "200 K": 11.5, "298 K": 18.7, "600 K": 34.0, "1000 K": 46.3}, "isochoric_heat_capacity_J_per_K_mol_atoms": {"50 K": 1.6, "100 K": 7.6, "200 K": 15.9, "298 K": 19.8, "600 K": 23.4, "1000 K": 24.4}, "isochoric_specific_heat_at_298_K_J_per_g_K": 0.358, "mean_on_site_force_constant_N_per_m": {"Mo": 285, "Co": 258, "B": 182}, "rms_displacement_along_one_axis_at_298_K_Å": {"Mo": 0.048, "Co": 0.051, "B": 0.066}, "rms_displacement_along_one_axis_at_0_K_Å": {"Mo": 0.03, "Co": 0.035, "B": 0.056}, "rms_displacement_by_axis_at_298_K_Å": {"Mo": {"a": 0.046, "b": 0.051, "c": 0.046}, "Co": {"a": 0.05, "b": 0.052, "c": 0.052}, "B": {"a": 0.067, "b": 0.061, "c": 0.069}}}, "ground_state": {"method": "r²SCAN", "program": "dft", "energy_above_hull_meV_per_atom": 5, "magnetic_order": "none"}, "notes_on_the_results": {"notes": ["The zone's boundary is listed only where a wave doubles the cell. The softest mode there has 57% of its kinetic energy on Mo and 38% on Co, and moves the atoms mostly along a."]}, "run_times": {"this_property": ["r²SCAN single point, 69 runs: from 14 s (12 atoms, 960 k-points) to 6.7 min (48 atoms, 240 k-points) on 16 vCPUs, summing to 2.1 h.", "phonopy, phonon spectrum and thermal properties from given force constants (12 atoms): 2 s on 4 vCPUs (Intel Xeon).", "phonopy, phonon density of states from given force constants (12 atoms): 1 s on 4 vCPUs (Intel Xeon).", "phonopy, phonon dispersion from given force constants (12 atoms): 1 s on 4 vCPUs (Intel Xeon).", "Together these used 34 vCPU-hours."]}}